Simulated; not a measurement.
{"formula": "K3HgZn2F9", "space_group": "P-3m1", "property": "Bader charges", "method": {"name": "r²SCAN, with Bader's analysis of the density", "program": "our DFT code", "known_error": "In our tests on over 100 crystals, our DFT code's and VASP's mean charges of an element differed by 0.01 e in the median, and by about 0.3 e at most, in perchlorates, where our DFT code's match a calculation with all the electrons."}, "notes": ["A Bader charge is not an oxidation state: in a salt it's usually smaller, and in an alloy it also counts how the atoms share the space.", "Our own script averages the atoms' charges, and gives any maximum of the density on a bond between two like atoms of a non-metal or metalloid to those atoms.", "The values leave out spin–orbit coupling.", "The remaining notes are on the crystal's structure and ground state.", "The gap of a halide in r²SCAN is typically 25 to 35% too narrow, by our tests."], "values": {"mean_charges_e": {"K": 0.91, "Hg": 1.31, "Zn": 1.52, "F": -0.79}, "mean_basin_volumes_Å3": {"K": 19.2, "Hg": 17.2, "Zn": 8.3, "F": 14.5}}, "structure": {"cell": {"a": 5.889, "c": 7.385}, "sites": [["K", "1a", 0, 0, 0], ["K", "2d", "1/3", "2/3", 0.321], ["Hg", "1b", 0, 0, 0.5], ["Zn", "2d", "1/3", "2/3", 0.8486], ["F", "3e", 0.5, 0, 0], ["F", "6i", 0.1749, 0.8251, 0.6886]], "relaxed_in": "r²SCAN", "starting_structure": "a calculated one from the Alexandria database"}, "ground_state": {"method": "r²SCAN", "program": "our DFT code", "energy_above_hull_meV_per_atom": 21, "magnetic_order": "none"}, "run_times": {"this_property": ["Our DFT code, r²SCAN single point with Bader charges (15 atoms, 240 k-points): 22 s on 4 vCPUs (Intel Xeon)."]}}